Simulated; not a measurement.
{"formula": "LaInO3", "space_group": "P6_3/mmc", "property": "Seebeck coefficient against doping and temperature", "of": {"carriers": "electrons"}, "method": {"name": "Boltzmann equation at a constant relaxation time, on HSE06's bands with spin–orbit coupling, as our own script fitted them to its levels and r²SCAN's", "program": "The DFT code and BoltzTraP2 26.3.1", "known_error": "In our only tests with gaps over 1 eV in r²SCAN, on three oxides and TiCoSb, whose gaps reach 2.2 eV, it fell short of all 14 measured coefficients, typically by a third. Our checks add no k-points between the lines that a note describes, so a value can occasionally be off by several times what they show, above all where many bands cross near an edge, as in a supercell."}, "notes": ["Each mass is that of one parabolic band with as many electrons and the same conductivity or Seebeck coefficient.", "The values without an axis are for grains of all orientations side by side.", "While one sign of carrier conducts, the coefficient depends on how the relaxation time changes with energy, and not on its length. The second set of values has scattering in proportion to the density of states, which in doped crystals missed measurements by more, nearly always falling short, and sometimes had the wrong sign.", "The highest power factor is sought among the dopings of 10¹⁷ to 10²¹ per cm³ that give the coefficient the carriers' own sign, and leave the Fermi level within 0.5 eV of the gap.", "Doping only moves the Fermi level in the static crystal's bands, which is crude at 10²¹ per cm³. Phonon drag and polarons are left out, and whether the crystal can be so doped or so heated isn't calculated.", "The remaining notes are on the crystal's structure and ground state.", "The gap in r²SCAN is typically 20 to 30% too narrow, by our tests."], "caution": "Some of these results are doubtful; see the notes after them.", "values": {"net_doping_per_cm3": [1e+18, 1e+19, 1e+20, 1e+21], "seebeck_coefficient_microvolt_per_K": {"300 K": [-373, -186, -55, null], "600 K": [-464, -270, -105, null], "900 K": [-519, -323, -145, null]}, "seebeck_coefficient_with_scattering_by_density_of_states_microvolt_per_K": {"300 K": [-327, -145, -31, null], "600 K": [-415, -222, -67, null], "900 K": [-466, -271, -99, null]}, "seebeck_coefficient_by_axis_microvolt_per_K": {"a": {"300 K": [-374, -186, -56, null], "600 K": [-465, -271, -106, null], "900 K": [-520, -324, -146, null]}, "c": {"300 K": [-372, -185, -52, null], "600 K": [-463, -269, -104, null], "900 K": [-517, -321, -143, null]}}, "conductivity_over_relaxation_time_1e18_per_ohm_m_s": {"300 K": [0.07, 0.7, 6.5, null], "600 K": [0.068, 0.67, 6.3, null], "900 K": [0.065, 0.65, 6.2, null]}, "conductivity_over_relaxation_time_by_axis_1e18_per_ohm_m_s": {"a": {"300 K": [0.076, 0.75, 7.0, null], "600 K": [0.073, 0.73, 6.9, null], "900 K": [0.071, 0.7, 6.7, null]}, "c": {"300 K": [0.059, 0.58, 5.3, null], "600 K": [0.056, 0.56, 5.2, null], "900 K": [0.053, 0.53, 5.0, null]}}, "fermi_level_above_the_conduction_band_bottom_eV": {"300 K": [-0.05, 0.03, 0.19, null], "600 K": [-0.15, -0.02, 0.17, null], "900 K": [-0.27, -0.09, 0.15, null]}, "conductivity_mass_in_electron_masses": {"300 K": [0.4, 0.4, 0.44, null], "600 K": [0.42, 0.42, 0.45, null], "900 K": [0.43, 0.44, 0.46, null]}, "seebeck_mass_in_electron_masses": {"300 K": [0.39, 0.39, 0.4, null], "600 K": [0.4, 0.4, 0.41, null], "900 K": [0.41, 0.41, 0.42, null]}, "highest_power_factor_over_relaxation_time_1e10_W_per_m_K2_s": {"300 K": 2.6, "600 K": 7.2, "900 K": 13}, "doping_at_that_power_factor_per_cm3": {"300 K": 2e+19, "600 K": 6e+19, "900 K": 1e+20}, "seebeck_coefficient_at_that_power_factor_microvolt_per_K": {"300 K": -130, "600 K": -133, "900 K": -133}, "gap_of_these_bands_eV": 3.63}, "structure": {"cell": {"a": 3.837, "c": 12.318}, "sites": [["La", "2a", 0, 0, 0], ["In", "2c", "1/3", "2/3", 0.25], ["O", "2b", 0, 0, 0.25], ["O", "4f", "1/3", "2/3", 0.0818]], "relaxed_in": "r²SCAN", "starting_structure": "a calculated one from the Alexandria database"}, "ground_state": {"method": "r²SCAN", "program": "dft", "energy_above_hull_meV_per_atom": 30, "magnetic_order": "none"}, "notes_on_the_results": {"notes": ["The bands are r²SCAN's, corrected by a fit to HSE06's own levels at 40 k-points. Near the edges the fit misses a point that is left out of it by about 8 meV, on average.", "The bands have a gap of 3.63 eV, against a gap of 2.72 eV in r²SCAN with spin–orbit coupling. HSE06 places f bands only roughly, so these results would be unreliable if the narrow f bands of La lay near a band edge, which this calculation doesn't tell.", "The sums count the calculated bands' states within 1.2 eV of the band edges, with BoltzTraP2's limit on the Fermi function's argument (fd._FD_XMAX) set to 60. For the second set, our script finds the mean squared velocity at each energy in bins of 0.005 meV, on up to eight randomly shifted k-meshes.", "BoltzTraP2 interpolated the bands from 441 k-points that symmetry leaves distinct, and misses further points near the edges by about 2 meV. The crystal's lattice planes lie up to 12.3 Å apart, so each k-point near a band edge was put on a line of 12 across the zone, at right angles to those planes. As a check, the sums were repeated with lines of half as many, and with a Fourier series that is smoother from one line to the next, each time with other random shifts. That changes the given tables of Seebeck coefficients and conductivities by 3% or less, with a coefficient's size taken as at least 86 μV/K and at most 500.", "A null Seebeck coefficient at one doping is where the Fermi level would lie over 0.5 eV beyond the gap, which wasn't calculated.", "The remaining notes are on the crystal's structure and ground state.", "The crystal lies 30 meV per atom above another structure of this formula, a measured one (COD 2013696) in space group Pnma."]}, "run_times": {"this_property": ["r²SCAN+SOC single point with band energies, 5 runs (10 atoms, 72 k-points): from 5 s (bands at 16 k-points) to 23 s (bands at 110 k-points) on 16 vCPUs (AMD EPYC), summing to 56 s.", "r²SCAN+SOC single point with band energies (10 atoms, 72 k-points, bands at 10 k-points): 16 s on 4 vCPUs (AMD EPYC).", "Gaussian-process model of a hybrid's correction to the bands, 3 runs: 2 s each on 4 vCPUs (AMD EPYC), summing to 6 s.", "HSE06+SOC single point with band energies, 2 runs (10 atoms, 50 k-points, light settings): 73 s (bands at 12 k-points) and 84 s (bands at 18 k-points) on 16 vCPUs (AMD EPYC).", "r²SCAN+SOC single point with band energies, 2 runs (10 atoms, 72 k-points): 17 s (bands at 141 k-points) and 28 s (bands at 142 k-points) on 16 vCPUs (Intel Xeon).", "BoltzTraP2, band interpolation and Boltzmann transport, 3 runs (10 atoms, 12 bands): from 26 s (441 irreducible k-points) to 37 s (348 irreducible k-points) on 4 vCPUs (AMD EPYC), summing to 94 s.", "Together these used 77 vCPU-minutes."]}}